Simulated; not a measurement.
{"formula": "Zr3Cu3O", "space_group": "Fd-3m", "property": "orbital make-up of the electronic states", "method": {"name": "r²SCAN, with Löwdin's projections of the states", "program": "our DFT code", "known_error": "In our tests on 61 crystals, our DFT code and VASP agreed within 0.05 eV on a centre and 1 point on a share nine times in ten, but another choice of orbitals often changes a share by 10 to 60% of itself, and typically moves a centre by 0.1 eV, or by 0.3 for an early metal's d and 0.7 for a metal's p."}, "notes": ["Our DFT code projects the states on free atoms' orbitals, made orthogonal by Löwdin's method, and our own script averages over energy, so counts and shares are approximate.", "A shell's centre is the mean energy of the middle 80% of its filled states, over all its element's atoms, and its marks are the means around their 10% and 90% points. Its count includes its share of the bonds, so a formally empty shell has one too.", "What a shell has below the lowest energy that is counted, as in the 2s bands of N, O and F, is left out, so its count can be short.", "Energies are from the Fermi level, and states are counted down to −12 eV. A shell may have gaps between its marks, so its centre is a mean and needn't be a level. Weight in a distant band can pull a mark far out, and the centre too.", "Densities of states are of both spins, and are converged to about 5%, except beside narrow peaks and in dips. Those at the Fermi level are averaged over about 0.1 eV, so beside a steep edge they take in its tail.", "The rest of the states lies in shells that aren't named, such as most elements' outer s, or in no orbital, as between the atoms. Most metals' empty p shells aren't projected on, so their neighbours' counts and shares take in part of that weight.", "The remaining notes are on the crystal's structure and ground state.", "r²SCAN binds monovalent Cu in oxides too weakly against divalent Cu and the metal, by about 0.1 eV for each Cu atom in our test against measurement. So it makes Cu₂O unstable against CuO and Cu, though the real one is stable."], "values": {"filled_shells": {"Zr 4d": {"electrons_per_atom": 3.0, "centre_eV": -2.24, "lower_mark_eV": -6.5, "upper_mark_eV": -0.3}, "Cu 3d": {"electrons_per_atom": 9.7, "centre_eV": -3.21, "lower_mark_eV": -4.2, "upper_mark_eV": -2.1}, "O 2p": {"electrons_per_atom": 4.8, "centre_eV": -7.5, "lower_mark_eV": -8.2, "upper_mark_eV": -6.2}}, "states_at_the_fermi_level_per_eV_per_atom": 0.74, "mean_states_per_eV_per_atom_in_ranges_from_the_fermi_level": {"−1.5 to 0 eV": 0.6, "−0.3 to 0 eV": 0.74, "0 to 0.3 eV": 0.84, "0 to 1.5 eV": 0.65}, "shares_at_the_fermi_level_percent": {"Zr 4d": 69, "Cu 3d": 9, "O 2p": 1, "the rest": 20}, "states_at_the_fermi_level_per_eV_per_atom_of_its_element": {"Zr 4d": 1.2, "Cu 3d": 0.16, "O 2p": 0.065}}, "structure": {"origin_choice": 2, "cell": {"a": 11.831}, "sites": [["Zr", "48f", 0.4297, 0.125, 0.125], ["Cu", "16c", 0, 0, 0], ["Cu", "32e", 0.2055, 0.2055, 0.2055], ["O", "16d", 0.5, 0.5, 0.5]], "relaxed_in": "r²SCAN", "starting_structure": "a calculated one from the Alexandria database"}, "ground_state": {"method": "r²SCAN", "program": "our DFT code", "energy_above_hull_meV_per_atom": 52, "magnetic_order": "none"}, "notes_on_the_results": {"notes": ["Within 1.5 eV of the Fermi level the density of states, per eV and atom and averaged over about 0.1 eV, is highest (0.99) at +0.50 eV. It stays above half of that from −0.88 to +1.18 eV. Within 1.5 eV of the Fermi level it is lowest (0.25) at the lower end of that range."]}, "run_times": {"this_property": ["Our DFT code, r²SCAN single point with density of states (28 atoms, 5×5×5 k-mesh, 10×10×10 k-mesh for the density of states): 49 s on 16 vCPUs (AMD EPYC)."]}}